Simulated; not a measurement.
{"formula": "ZrCo6Al5", "space_group": "Cmmm", "property": "electric field gradients and quadrupole couplings", "method": {"name": "r²SCAN", "program": "dft", "known_error": "In our tests on 74 crystals, none a known magnet or with a U, 83 quadrupole couplings lay typically 10% from the measured ones, but small ones can be far off, and in four salts with nearly degenerate d orbitals Fe's Mössbauer splittings were mostly 1.6 to 3 times too large."}, "notes": ["The gradients are for atoms at rest. Vzz is the tensor's principal value of largest size. A coupling is the size of eQVzz/h, for the isotope's tabulated quadrupole moment Q (Stone, IAEA, INDC(NDS)-0833, 2021). A site's number counts its element's sites in the structure's order.", "The gradients are those of the magnetic state, whose order, uneven filling of the orbitals or slight distortion can give a site a gradient or an asymmetry that the structure's symmetry forbids. Where it makes a site's atoms differ, the largest is given. An NQR line leaves out the hyperfine field of that order, which would split it.", "The remaining notes are on the crystal's structure and ground state.", "r²SCAN puts the magnetic metals Cr, Fe and Co too low in energy beside many of their compounds, so one that has been made can seem unstable, most of all where that element is among its competing phases.", "r²SCAN can give a metal moments that are too large, or that the real one lacks, and can choose the wrong order."], "caution": "Some of these results are doubtful; see the notes after them.", "values": {"sites": {"Zr": {"Vzz_1e21_V_per_m2": 0.44, "asymmetry": 0.3, "isotope": "91Zr", "quadrupole_coupling_size_MHz": 1.89, "highest_NQR_line_MHz": 0.557}, "Co1": {"Vzz_1e21_V_per_m2": 2.02, "asymmetry": 0.44, "isotope": "59Co", "quadrupole_coupling_size_MHz": 20.5, "highest_NQR_line_MHz": 4.3}, "Co2": {"Vzz_1e21_V_per_m2": 1.56, "asymmetry": 0.15, "isotope": "59Co", "quadrupole_coupling_size_MHz": 15.8, "highest_NQR_line_MHz": 3.39}, "Al1": {"Vzz_1e21_V_per_m2": -1.3, "asymmetry": 0.4, "Vzz_axis": "along c", "isotope": "27Al", "quadrupole_coupling_size_MHz": 4.61, "highest_NQR_line_MHz": 1.34}, "Al2": {"Vzz_1e21_V_per_m2": 0.73, "asymmetry": 0.06, "Vzz_axis": "along c", "isotope": "27Al", "quadrupole_coupling_size_MHz": 2.6, "highest_NQR_line_MHz": 0.779}, "Al3": {"Vzz_1e21_V_per_m2": 0.31, "asymmetry": 0.99, "isotope": "27Al", "quadrupole_coupling_size_MHz": 1.11, "highest_NQR_line_MHz": 0.294}}}, "structure": {"cell": {"a": 4.139, "b": 12.425, "c": 5.738}, "sites": [["Zr", "2a", 0, 0, 0], ["Co", "4l", 0, 0.5, 0.2625], ["Co", "8n", 0, 0.1697, 0.2578], ["Al", "2d", 0, 0, 0.5], ["Al", "4i", 0, 0.3295, 0], ["Al", "4j", 0, 0.3343, 0.5]], "relaxed_in": "r²SCAN", "starting_structure": "a calculated one from the Alexandria database"}, "ground_state": {"method": "r²SCAN", "program": "dft", "energy_above_hull_meV_per_atom": 54, "magnetic_order": "antiferromagnetic"}, "notes_on_the_results": {"notes": ["By Löwdin's projections, Al1's p orbital along the axis of Vzz holds 0.91 electrons, and the two across it 0.80 each on average; Al2's p orbital along the axis of Vzz holds 0.78 electrons, and the two across it 0.85 each on average; Al3's p orbital along the axis of Vzz holds 0.80 electrons, and the two across it 0.82 each on average. These counts move charge from anions to cations, so they compare only between sites with like neighbours, and to about 0.03 electron. In our tests an imbalance of under 0.2 electron followed the gradient poorly.", "At Zr, Co1 and Co2, a coarser mesh of k-points may change the gradient by up to a quarter, or by 0.04 × 10²¹ V/m² where it is small.", "Where the asymmetry is near 1, Vzz's sign and axis say little."]}, "run_times": {"this_property": ["r²SCAN single point with electric field gradients, 2 runs (12 atoms, spin-polarised): 62 s (576 k-points) and 93 s (1,200 k-points) on 16 vCPUs (AMD EPYC).", "r²SCAN single point (12 atoms, 576 k-points, spin-polarised): 81 s on 16 vCPUs (AMD EPYC).", "Together these used 63 vCPU-minutes."]}}